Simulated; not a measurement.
{"formula": "Bi2FeHfO6", "space_group": "P2_1/c", "property": "orbital make-up of the electronic states", "method": {"name": "r²SCAN+U (U = 2.5 eV on Fe), with Löwdin's projections of the states", "program": "our DFT code", "known_error": "In our tests on eleven compounds of Cr to Ni, VASP's U, which acts on other orbitals than our DFT code's, gave the d states 1 to 9 points more of the valence edge, in one made the lowest empty state another band's, and moved the d states' centre up by up to 0.4 eV and the anion's p down by up to 0.6 in the five where those were compared, while another choice of orbitals often changes a share by 10 to 60% of itself."}, "notes": ["Our DFT code projects the states on free atoms' orbitals, made orthogonal by Löwdin's method, and our own script averages over energy, so counts and shares are approximate.", "A shell's centre is the mean energy of the middle 80% of its filled states, over all its element's atoms, and its marks are the means around their 10% and 90% points. Its count includes its share of the bonds, so a formally empty shell has one too.", "What a shell has below the lowest energy that is counted, as in the 2s bands of N, O and F, is left out, so its count can be short.", "Energies are from the valence-band top, and states are counted down to −12 eV, or −17 for Bi 6s. A shell may have gaps between its marks, so its centre is a mean and needn't be a level. Weight in a distant band can pull a mark far out, and the centre too.", "The U lowers the filled states of the shell that it acts on and raises the empty ones, so these figures depend on its size.", "The shares of the highest filled and the lowest empty state are means over any states that are degenerate with them. Those within 0.3 eV can differ, since a flatter band nearby can outweigh that state.", "The rest of the states lies in shells that aren't named, such as most elements' outer s, or in no orbital, as between the atoms. Most metals' empty p shells aren't projected on, so their neighbours' counts and shares take in part of that weight.", "These states are calculated without spin–orbit coupling, which would split Bi 6p and Hf 5d.", "The remaining notes are on the crystal's structure and ground state.", "In our tests on oxides, the gap in r²SCAN with a U missed measured ones by 0.5 eV on average, and was about as often too wide as too narrow.", "With spin–orbit coupling a gap in r²SCAN+U is usually too narrow, so it needn't be nearer the real one than the gap without.", "r²SCAN+U can choose the wrong magnetic order, or give one to a crystal that really has none."], "caution": "The crystal's structure or ground state is in some doubt; see the notes after the results.", "values": {"filled_shells": {"Bi 6s": {"electrons_per_atom": 1.8, "centre_eV": -8.99, "lower_mark_eV": -10.8, "upper_mark_eV": -1.4}, "Bi 6p": {"electrons_per_atom": 1.3, "centre_eV": -4.76, "lower_mark_eV": -6.0, "upper_mark_eV": -2.6}, "Fe 3d": {"electrons_per_atom": 6.2, "centre_eV": -3.3, "lower_mark_eV": -5.7, "upper_mark_eV": -0.3}, "Hf 5d": {"electrons_per_atom": 1.7, "centre_eV": -4.58, "lower_mark_eV": -7.5, "upper_mark_eV": -2.2}, "O 2p": {"electrons_per_atom": 5.0, "centre_eV": -3.57, "lower_mark_eV": -5.8, "upper_mark_eV": -1.6}}, "shares_within_0.3_eV_of_the_valence_band_top_percent": {"Fe 3d": 86, "O 2p": 11, "Bi 6p": 1, "Hf 5d": 1, "the rest": 1}, "shares_within_0.3_eV_of_the_conduction_band_bottom_percent": {"Bi 6p": 56, "O 2p": 14, "Hf 5d": 9, "Fe 3d": 7, "Bi 6s": 1, "the rest": 13}, "shares_of_the_highest_filled_state_percent": {"Fe 3d": 86, "O 2p": 12, "Hf 5d": 1, "the rest": 1}, "shares_of_the_lowest_empty_state_percent": {"Bi 6p": 51, "O 2p": 11, "Fe 3d": 10, "Hf 5d": 8, "the rest": 20}}, "structure": {"cell": {"a": 5.578, "b": 6.016, "c": 9.561, "beta": 124.68}, "sites": [["Bi", "4e", 0.2399, 0.043, 0.7521], ["Fe", "2a", 0, 0, 0], ["Hf", "2d", 0.5, 0, 0.5], ["O", "4e", 0.1319, 0.1743, 0.4467], ["O", "4e", 0.2778, 0.6982, 0.444], ["O", "4e", 0.3688, 0.0368, 0.2474]], "relaxed_in": "r²SCAN+U (U = 2.5 eV on Fe)", "starting_structure": "a calculated one from the Alexandria database"}, "ground_state": {"method": "r²SCAN+U", "program": "our DFT code", "energy_above_hull_meV_per_atom": 71, "magnetic_order": "antiferromagnetic"}, "notes_on_the_results": {"notes": ["The remaining notes are on the crystal's structure and ground state.", "The electrons with a U may settle in several states, and this is the lowest that a search found in this cell.", "The ground state's band edges weren't searched for again with spin–orbit coupling, so its gap with that may be too wide."]}, "run_times": {"this_property": ["Our DFT code, r²SCAN+U single point with density of states (40 atoms, 45 k-points, 360-point k-mesh for the density of states, spin-polarised): 9.2 min on 16 vCPUs (AMD EPYC)."]}}